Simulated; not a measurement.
{"formula": "PtSi3As2", "space_group": "P1", "property": "point defect", "of": {"defect": "Te on As's site", "site": ["As", "1a", 0.4394, 0.6853, 0.3144]}, "method": {"name": "DD-RSH-CAM supercell at one k-point, with the atoms held where r²SCAN left them after a search in PBEsol, and corrected for its size", "program": "VASP 6.6.1, with our DFT code for the band gap and the permittivities, and pydefect 0.10.1 for the correction", "known_error": "Seventeen donors' levels were 0.19 eV from measured ones on average, but the six deeper than 0.1 eV were 0.4 off and the worst 1.7."}, "notes": ["Only the nearest neighbours are listed, so longer bonds may be left out.", "A shallow level's depth isn't the hybrid's own, since the model takes its mass and permittivity from the study in r²SCAN."], "caution": "Some of these results are doubtful; see the notes after them.", "values": {"host_band_gap_eV": 0.54, "stable_charges": [1, 0], "further_charges_may_be_stable": true, "transition_levels": [{"charges": "+1/0", "above_valence_band_eV": 0.54, "below_conduction_band_eV": 0.0, "kind": "shallow donor"}]}, "structure": {"cell": {"a": 4.981, "b": 5.672, "c": 8.334, "alpha": 91.86, "beta": 93.25, "gamma": 108.06}, "sites": [["Pt", "1a", 0, 0, 0], ["Pt", "1a", 0.1417, 0.277, 0.428], ["Si", "1a", 0.1945, 0.7468, 0.8361], ["Si", "1a", 0.3239, 0.0518, 0.2341], ["Si", "1a", 0.4845, 0.312, 0.6563], ["Si", "1a", 0.7251, 0.6182, 0.102], ["Si", "1a", 0.8125, 0.2491, 0.1872], ["Si", "1a", 0.8188, 0.9044, 0.5021], ["As", "1a", 0.3373, 0.4081, 0.9124], ["As", "1a", 0.4394, 0.6853, 0.3144], ["As", "1a", 0.6402, 0.9866, 0.7515], ["As", "1a", 0.9402, 0.5613, 0.5942]], "relaxed_in": "r²SCAN", "starting_structure": "a calculated one from the Alexandria database"}, "ground_state": {"method": "r²SCAN", "program": "our DFT code", "energy_above_hull_meV_per_atom": 0, "magnetic_order": "none"}, "notes_on_the_results": {"notes": ["Charges from +1 to −1 were calculated, in a supercell of 48 atoms whose images lie 10.0 Å apart. There, at one mean-value k-point, away from Γ, VASP relaxed twelve defect structures with PBEsol, and then, with r²SCAN, the best at each charge that the defect held. A relaxation stops, often at its first step in the second functional, once it is predicted to gain under 4 meV more in the first or 8 meV in the second, and that gain is counted. One that runs out of steps may have up to 50 meV left. The size correction (after Kumagai and Oba) uses a static permittivity of 19 to 22 by axis. Of three sites it is on the one that is lowest at a charge of +1, by 0.15 and 0.25 eV in PBEsol. Its other charges were started only there, and on another site its levels may differ. Of the four sites that As has, only three were calculated.", "VASP then ran DD-RSH-CAM on two of the defect's structures and on the perfect cell, with the atoms held. Those are the states that were stable in r²SCAN or might become so, and the hybrid hasn't tested any other charge. The valence-band top is the perfect cell's highest level, moved by r²SCAN's step from its k-point to the true top, and the gap of 0.5 eV is DD-RSH-CAM's by our DFT code. These values leave out spin–orbit coupling, which hardly changes the ground state's gap. DD-RSH-CAM's share of exact exchange falls from 100% at short range to 5% at long range, which is the inverse of the crystal's electronic permittivity, and is half way between at 0.4 Å. Where a band edge is made of d levels whose shell isn't full, DD-RSH-CAM's gap can be far too wide: by 1 to 3 eV in the monoxides from MnO to NiO (Liu et al., 2020, J. Phys.: Condens. Matter 32, 015502). In our tests it is 0.7 eV too wide in TiO₂, whose shell is empty, and in LiCoO₂, whose cobalt has no moment, it is 6.5 eV where HSE06 gives 4.2.", "As the Fermi level rises through the gap, the defect's charge goes from +1 to 0. (+1/0) is shallow: no deeper state of its electron was found, and a hydrogen-like model with a calculated band mass of 0.24 free-electron masses binds it by under 0.01 eV. No negative state was found to be stable in the gap.", "Counting from the valence-band top, the study from r²SCAN's energies, in HSE06's gap of 0.8 eV, has (+1/0) shallow, under 0.01 eV from the conduction-band bottom by a hydrogen-like model.", "At a charge of +1, it has 3 Si at 2.58 to 2.62 Å and 1 Pt at 2.67 Å, where As had 3 Si at 2.38 to 2.43 Å and 1 Pt at 2.58 Å.", "In DD-RSH-CAM some of the charge is in a band at a charge of 0, so that state is left out.", "This method can miss carriers that trap themselves on low-spin Co in its oxides, so it may miss one on Pt here, and a shallow level may in truth be deep. At a charge of −1 the extra electrons spread widely from each of the search's usual starting structures that settled in PBEsol, whose conduction band lies too low. So four distorted starting structures were relaxed again at a k-point where that band lies 0.28 eV higher. None gave a settled structure with those electrons localised in the gap. A DX centre isn't ruled out.", "These further numbers aren't settled. A state at a charge of 0 isn't counted, since some of the charge is in a band. If it is counted, then by DD-RSH-CAM's own states, at +1 and 0, (+1/0) lies 0.27 eV inside the conduction band. The energy of so spread an electron depends on the cell. At its one k-point, the perfect crystal's lowest empty level lies 0.55 eV above the conduction-band bottom, and the electron gains up to 0.11 eV by exchange with itself.", "The remaining notes are on the crystal's structure and ground state.", "At its size, the gap in r²SCAN is typically 20 to 40% too narrow, by our tests, and can be under half the real one."]}, "run_times": {"this_property": ["Our DFT code, r²SCAN DFPT permittivity and Born charges with their ground state (12 atoms, 120 k-points, further k-points of its own for the field's response): 2.5 min on 16 vCPUs (AMD EPYC).", "Our DFT code, RPA@r²SCAN dielectric matrix at one q-point with its ground state (12 atoms, 4 k-points, 931 empty bands, 150 eV screening cutoff): 73 s on 16 vCPUs (Intel Xeon).", "Our DFT code, DD-RSH-CAM single point (12 atoms, 80 k-points): 6.2 min on 16 vCPUs (Intel Xeon).", "Our DFT code, DD-RSH-CAM's screened stand-in single point with band energies (12 atoms, 80 k-points, bands at 9 k-points): 6.9 min on 16 vCPUs (Intel Xeon).", "Our DFT code, r²SCAN single point (12 atoms, 48 k-points): 9 s on 4 vCPUs (AMD EPYC).", "Our DFT code, HSE06 single point with band energies (12 atoms, 80 k-points, bands at 9 k-points): 7.0 min on 16 vCPUs (Intel Xeon).", "Our DFT code, r²SCAN single point with band energies (12 atoms, 90 k-points, bands at 4 k-points): 41 s on 4 vCPUs (Intel Xeon).", "Our DFT code, r²SCAN DFPT Γ-point phonons, permittivity and Born charges with their ground state (12 atoms, 120 k-points, further k-points of its own for the field's response): 4.0 min on 16 vCPUs (AMD EPYC).", "pydefect, finite-size charge corrections, 12 runs: 2 to 3 s each on 4 vCPUs (AMD EPYC), summing to 28 s.", "Its runs, timed or not, include those on the perfect crystal, and the semilocal search for the defect's structures."]}}